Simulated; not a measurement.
{"formula": "Tl3NpPu2Te6", "space_group": "C2/m", "property": "band gap", "method": {"name": "HSE06, without phonons or spin–orbit coupling", "program": "dft", "known_error": "We have no test on such magnets, and in our tests on four magnetic dioxides of actinides HSE06 missed the measured gap by 0.3 eV on average."}, "notes": ["Whether the gap is direct is judged in the zone of the magnetic cell, which is twice as large as the crystal's primitive cell and folds its bands.", "Spin–orbit coupling, which is left out, splits a partly filled f shell, and may change this gap markedly.", "The remaining notes are on the crystal's structure and ground state.", "A partly filled 5f shell has several states in r²SCAN, and a calculation can end in one that is up to 0.1 eV per atom above the lowest, with another gap and another ranking of the magnetic orders.", "The ground state's moments on neptunium and plutonium are the spins alone, without the orbital moments that spin–orbit coupling brings. The real moments on neptunium and plutonium, and their order, may be quite different, or they may vanish.", "r²SCAN+rVV10 can choose the wrong magnetic order, or give one to a crystal that really has none."], "caution": "The crystal's structure or ground state is in some doubt; see the notes after the results.", "values": {"band_gap_eV": 1.39, "gap_type": "direct", "least_direct_gap_eV": 1.39, "band_gap_with_spin_orbit_eV": null}, "structure": {"cell": {"a": 7.824, "b": 13.611, "c": 8.447, "beta": 108.11}, "sites": [["Tl", "2a", 0, 0, 0], ["Tl", "4g", 0, 0.3331, 0], ["Np", "2d", 0, 0.5, 0.5], ["Pu", "4h", 0, 0.1666, 0.5], ["Te", "4i", 0.2387, 0, 0.7195], ["Te", "8j", 0.2402, 0.3333, 0.7194]], "relaxed_in": "r²SCAN+rVV10", "starting_structure": "a calculated one from the Alexandria database"}, "ground_state": {"method": "r²SCAN+rVV10", "program": "dft", "energy_above_hull_meV_per_atom": 0, "band_gap_eV": 0.56, "band_gap_with_spin_orbit_eV": 0.48, "magnetic_order": "antiferromagnetic"}, "notes_on_the_results": {"notes": ["HSE06 with spin–orbit coupling isn't set up here for magnets. The change that the coupling makes in r²SCAN+rVV10 would leave a gap of 1.31 eV, but what it does to this partly filled shell there needn't hold in HSE06.", "The remaining notes are on the crystal's structure and ground state.", "In its magnetic order, a distortion strains the crystal by up to 0.2% and shifts atoms by up to 0.01 Å, which is averaged out in the structure that is given.", "The ground state's band edges weren't searched for again with spin–orbit coupling, so its gap with that may be too wide."]}, "run_times": {"this_property": ["HSE06 single point with band energies, with its SCF unconverged, 3 runs (24 atoms, 8 k-points, bands at 5 k-points, spin-polarised): 5.2 to 10 min each on 32 vCPUs (Intel Xeon), summing to 24 min.", "PBEsol+U single point, with its SCF unconverged (24 atoms, 4 k-points, spin-polarised): 4.2 min on 4 vCPUs (Intel Xeon).", "PBEsol+U single point, 2 runs (24 atoms, 4 k-points, spin-polarised): 19 to 22 min each on 16 vCPUs (Intel Xeon).", "PBEsol+U single point (24 atoms, 4 k-points, spin-polarised): 50 s on 4 vCPUs (Intel Xeon).", "PBEsol+U search for the lowest filling of the orbitals (24 atoms, 4 k-points, spin-polarised, light settings): 16 min on 16 vCPUs (Intel Xeon).", "HSE06 single point with band energies (24 atoms, 8 k-points, bands at 5 k-points, spin-polarised): 2.9 h on 32 vCPUs (Intel Xeon).", "Together these used 122 vCPU-hours."]}}